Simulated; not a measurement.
{"material": "Fdd2 Y₃Ge₅(010) on Pnma NiSi(001)", "family": "joints between two conductors", "design": {"substrate": "NiSi", "film": "Y3Ge5", "fit": 1}, "method": "One abrupt interface between two stoichiometric slabs in vacuum, at 0 K, with the film strained to the substrate. Indices are on the axes of each space group's standard setting. Each crystal was relaxed beforehand in r²SCAN+rVV10 in VASP. The learned potential PET-MAD ranked its faces and endings, and with D3 chose the arrangement, and but for magnetic metals and some other magnets set the film's thinning and inner displacements and each slab's far face, which DFT holds as they are. r²SCAN+rVV10 in our DFT code (PAW, 480 eV, dipole correction) relaxed up to 6 Å on each side of the interface, and the same atoms of each slab alone, for up to three pairs of endings. The values are those of the pair with the highest work of separation less the cost of its two cuts, which is the potential's less what the bare slabs gain in DFT.", "check_against_measurements": {"summary": "The works were compared with published values for 30 pairs. The 6 pairs of solid elements, whose values rest on estimated surface energies, were 0.27 J/m² off (root mean square), but the 24 of a metal on a carbide, nitride or boride, mostly measured as liquid drops and then raised by 28% (the median by which the solid metals' calculated surface energies exceed their liquids' measured surface tensions), were 1.3 J/m² too high on average, and their differences hardly beat predicting none (1.15 against 1.26 J/m²). The work functions of 41 faces, nearly all of elements, were 0.31 eV off, and 0.11 eV too low on average. Works between other compounds, and the distance, are unchecked. About a fifth of the library was added after this comparison: most of its magnets, ordered alloys and semimetals, every crystal of over 24 atoms, and those with Pr, Nd or a noble gas.", "properties": {"work of separation": {"bar": "missed, with an error in a change of 1.18 J/m², against a bar of 0.45 and 1.44 for predicting no change", "least_change_taken_as_resolved": "1.45 J/m²"}, "contact potential": {"bar": "missed, with an error in a change of 0.41 eV, against a bar of 0.30 and 0.82 for predicting no change", "least_change_taken_as_resolved": "0.45 eV"}}}, "warnings": ["Nothing tests how far the two crystals would react in time, or whether this interface could be grown. Other faces, endings or oxygen contents can give very different values."], "caution": "Some of these results are doubtful; see the notes after them.", "substrate": {"formula": "NiSi", "space_group": "Pnma", "lattice_lengths_A": [5.109, 3.329, 5.567], "face": "(001)", "cells_in_the_ending": 1, "outer_planes_before_relaxing": "Si, Ni at 0.6 Å, Ni at 1.3 Å, Si at 1.9 Å", "on_the_relaxed_bare_face": "each element's outermost atom lies at a depth of 0.0 Å for Si and 0.7 Å for Ni", "bare_work_function_eV": 4.61}, "film": {"formula": "Y3Ge5", "space_group": "Fdd2", "lattice_lengths_A": [5.744, 17.311, 13.691], "face": "(010)", "cells_in_the_ending": 1, "outer_planes_before_relaxing": "YGe, Ge at 1.1 Å, YGe at 1.5 Å, YGe at 2.9 Å", "on_the_relaxed_bare_face": "each element's outermost atom lies at a depth of 0.0 Å for Ge and 0.3 Å for Y", "note": "The lattice lengths are the unstrained crystal's, and the bare levels the strained film's.", "bare_work_function_eV": 3.67}, "fit": "3 cells of Y₃Ge₅(010) on 7 of NiSi(001), with [301] along [2-10], in 119.0 Å² and 212 atoms; the film is strained by +4.8% and −3.7% in the plane and −0.3% along its normal", "values": {"work_of_separation_J_per_m2": 2.36, "shortest_distance_across_A": 2.37, "contact_potential_eV": -0.94}, "standard_errors": {}, "definitions": {"work_of_separation_J_per_m2": "The energy to part the interface into two relaxed slabs, with the film still strained.", "shortest_distance_across_A": "The shortest distance between an atom of the substrate and one of the film.", "contact_potential_eV": "The film's work function less the substrate's, on the bare faces that join."}, "search": ["the learned potential PET-MAD, with D3's dispersion, relaxed 32 placings of 2 pairs of endings, and has a work of separation of 2.45 J/m² for this one", "NiSi ends, before relaxing and in one cell of its face, in Si, Ni at 0.6 Å, Ni at 1.3 Å, Si at 1.9 Å", "Y₃Ge₅ ends, before relaxing and in one cell of its face, in YGe, Ge at 1.1 Å, YGe at 1.5 Å, YGe at 2.9 Å"], "other_endings": ["in the same DFT with Y₃Ge₅ ending in Ge, YGe at 0.4 Å, YGe at 1.7 Å, Ge at 2.1 Å, which ranks 0.48 J/m² behind: contact potential −0.66 eV and work of separation 1.87 J/m², with a bare work function of 3.95 eV for Y₃Ge₅ and Ge–Ni nearest across (its joined cell's furthest atom, of Ni, moved 1.32 Å; less sure, for a rearranged joined cell)"], "bonding": "shortest distance across 2.37 Å (Ge–Si, the film's atom first); contacts within 1.17 times their covalent radii and 0.7 Å of both atoms' shortest: Ge–Si 5.0 per nm² at 2.37–2.64 Å, Ge–Ni 6.7 per nm² at 2.40–2.60 Å, Y–Si 8.4 per nm² at 2.80–3.48 Å, Y–Ni 7.6 per nm² at 2.90–3.52 Å", "structure": {"cell_A": [[3.329, 10.218, 0.0], [-9.986, 5.109, 0.0], [0.0, 0.0, 40.32]], "symbols": "Si Ni Ni Si Si Ni Ni Si Si Ni Ni Si Si Ni Ni Si Si Ni Ni Si Si Ni Ni Si Si Ni Ni Si Si Ni Ni Si Si Ni Ni Si Si Ni Ni Si Si Ni Ni Si Si Ni Ni Si Si Ni Ni Si Si Ni Ni Si Si Ni Ni Si Si Ni Ni Si Si Ni Ni Si Si Ni Ni Si Si Ni Ni Si Si Ni Ni Si Si Ni Ni Si Si Ni Ni Si Si Ni Ni Si Si Ni Ni Si Si Ni Ni Si Si Ni Ni Si Si Ni Ni Si Si Ni Ni Si Si Ni Ni Si Si Ni Ni Si Si Ni Ni Si Si Ni Ni Si Si Ni Ni Si Si Ni Ni Si Si Ni Ni Si Ge Y Ge Ge Y Ge Y Ge Ge Y Ge Ge Y Ge Y Ge Ge Y Ge Ge Y Ge Y Ge Ge Y Ge Ge Y Ge Y Ge Ge Y Ge Ge Y Ge Y Ge Ge Y Ge Ge Y Ge Y Ge Ge Y Ge Ge Y Ge Y Ge Ge Y Ge Ge Y Ge Y Ge Ge Y Ge Ge Y Ge Y Ge", "substrate_atoms": 140, "positions_from_the_learned_potential_A": [[-4.16, 6.04, 7.32], [-5.83, 7.53, 7.74], [-5.82, 10.13, 8.4], [-4.16, 8.57, 8.88], [-5.82, 6.72, 9.9], [-4.16, 5.13, 10.45], [-4.16, 7.71, 11.11], [-5.82, 9.3, 11.71], [-4.16, 6.02, 12.62], [-5.82, 7.62, 13.21], [-5.82, 10.18, 13.89], [-4.16, 8.58, 14.48], [-5.8, 6.75, 15.4], [-4.15, 5.15, 16.01], [-4.12, 7.69, 16.65], [-5.77, 9.34, 17.23], [-4.14, 5.96, 18.24], [-5.58, 7.65, 18.74], [-5.89, 10.19, 19.36], [-4.1, 8.95, 20.06], [-4.16, 11.15, 7.32], [-5.83, 12.64, 7.74], [-9.15, 5.02, 8.4], [-4.16, 13.68, 8.88], [-5.82, 11.83, 9.9], [-4.16, 10.24, 10.45], [-4.16, 12.82, 11.11], [-5.82, 14.41, 11.71], [-4.16, 11.13, 12.62], [-5.82, 12.73, 13.21], [-9.15, 5.07, 13.89], [-4.16, 13.69, 14.48], [-5.82, 11.84, 15.42], [-4.11, 10.26, 16.03], [-4.16, 12.77, 16.68], [-5.79, 14.37, 17.28], [-4.07, 11.16, 18.37], [-5.9, 12.7, 18.83], [-8.78, 5.0, 19.47], [-4.08, 13.45, 20.12], [-0.83, 6.04, 7.32], [-2.5, 7.53, 7.74], [-2.5, 10.13, 8.4], [-0.83, 8.57, 8.88], [-2.5, 6.72, 9.9], [-0.83, 5.13, 10.45], [-0.83, 7.71, 11.11], [-2.5, 9.3, 11.71], [-0.83, 6.02, 12.62], [-2.5, 7.62, 13.21], [-2.5, 10.18, 13.89], [-0.83, 8.58, 14.48], [-2.5, 6.75, 15.38], [-0.83, 5.16, 15.98], [-0.85, 7.7, 16.65], [-2.49, 9.26, 17.33], [-0.78, 6.1, 18.18], [-2.56, 7.57, 18.85], [-2.22, 10.09, 19.54], [-0.87, 8.43, 20.28], [-0.83, 11.15, 7.32], [-2.5, 12.64, 7.74], [-5.82, 5.02, 8.4], [-4.16, 3.46, 8.88], [-2.5, 11.83, 9.9], [-0.83, 10.24, 10.45], [-4.16, 2.6, 11.11], [-5.82, 4.19, 11.71], [-0.83, 11.13, 12.62], [-2.5, 12.73, 13.21], [-5.82, 5.07, 13.89], [-4.16, 3.47, 14.48], [-2.5, 11.87, 15.39], [-0.87, 10.25, 15.98], [-4.16, 2.6, 16.63], [-5.85, 4.17, 17.22], [-0.86, 11.13, 18.11], [-2.42, 12.71, 18.7], [-6.04, 5.01, 19.43], [-4.14, 3.85, 19.64], [-7.49, 6.04, 7.32], [-9.15, 7.53, 7.74], [0.83, 5.02, 8.4], [-7.49, 8.57, 8.88], [-9.15, 6.72, 9.9], [-7.49, 5.13, 10.45], [-7.49, 7.71, 11.11], [0.83, 4.19, 11.71], [-7.49, 6.02, 12.62], [-9.15, 7.62, 13.21], [0.83, 5.07, 13.89], [-7.49, 8.58, 14.48], [-9.17, 6.75, 15.41], [-7.5, 5.17, 15.97], [-7.46, 7.75, 16.65], [0.77, 4.16, 17.24], [-7.4, 6.14, 18.14], [0.71, 2.39, 18.64], [0.65, 4.93, 19.5], [-7.5, 8.58, 19.38], [-7.49, 11.15, 7.32], [0.83, 7.53, 7.74], [0.83, 10.13, 8.4], [2.5, 8.57, 8.88], [0.83, 6.72, 9.9], [-7.49, 10.24, 10.45], [2.5, 7.71, 11.11], [0.83, 9.3, 11.71], [-7.49, 11.13, 12.62], [0.83, 7.62, 13.21], [0.83, 10.18, 13.89], [2.5, 8.58, 14.48], [0.84, 6.75, 15.39], [-7.51, 10.25, 16.01], [2.49, 7.68, 16.67], [0.8, 9.25, 17.23], [-7.61, 11.11, 18.23], [0.85, 7.62, 18.81], [0.61, 10.1, 19.45], [2.58, 9.03, 19.7], [-0.83, 0.94, 7.32], [-2.5, 2.42, 7.74], [-2.5, 5.02, 8.4], [-0.83, 3.46, 8.88], [-2.5, 1.61, 9.9], [2.5, 10.24, 10.45], [-0.83, 2.6, 11.11], [-2.5, 4.19, 11.71], [-0.83, 0.91, 12.62], [-2.5, 2.51, 13.21], [-2.5, 5.07, 13.89], [-0.83, 3.47, 14.48], [-2.51, 1.62, 15.38], [2.5, 10.23, 16.03], [-0.88, 2.55, 16.65], [-2.47, 4.21, 17.24], [-0.94, 0.85, 18.21], [-2.61, 2.49, 18.7], [-2.26, 5.06, 19.49], [-0.93, 3.28, 19.98], [-0.37, 8.99, 33.0], [1.8, 7.02, 32.69], [-5.96, 10.11, 32.84], [-2.18, 10.03, 31.59], [-4.27, 12.09, 31.4], [-4.37, 8.88, 31.14], [0.62, 9.55, 29.94], [-1.3, 11.77, 29.93], [-5.78, 11.93, 28.86], [-3.21, 9.66, 28.5], [-1.06, 7.44, 28.49], [-6.01, 10.0, 27.16], [-5.97, 7.11, 27.11], [-0.73, 9.35, 26.82], [-4.32, 12.16, 25.6], [-4.08, 9.27, 25.63], [-1.53, 11.47, 24.39], [-6.93, 9.53, 24.31], [-4.78, 7.33, 24.23], [-0.97, 7.55, 22.7], [-3.15, 9.48, 22.79], [-5.66, 10.55, 21.74], [-0.7, 11.85, 21.41], [1.64, 10.12, 21.7], [-8.14, 8.99, 33.0], [-5.96, 7.02, 32.69], [-3.74, 5.0, 32.84], [0.04, 4.92, 31.59], [-2.05, 6.98, 31.4], [-2.15, 3.77, 31.14], [-7.15, 9.55, 29.94], [0.92, 6.66, 29.93], [-3.56, 6.82, 28.86], [-1.0, 4.55, 28.5], [-8.82, 7.44, 28.49], [-3.79, 4.89, 27.16], [-3.76, 2.0, 27.11], [-8.5, 9.35, 26.82], [-2.11, 7.03, 25.65], [-1.94, 4.15, 25.57], [0.65, 6.31, 24.44], [-4.79, 4.35, 24.34], [-2.53, 2.25, 24.0], [-8.81, 7.49, 23.11], [-0.93, 4.49, 22.66], [-2.93, 6.59, 21.21], [1.73, 7.05, 21.5], [-8.03, 9.34, 21.58], [-5.92, 3.88, 33.0], [-0.42, 12.13, 32.69], [1.81, 10.11, 32.84], [-7.72, 4.92, 31.59], [0.17, 1.87, 31.4], [-6.59, 13.99, 31.14], [-4.93, 4.45, 29.94], [-6.85, 6.66, 29.93], [-1.34, 1.71, 28.86], [-8.76, 4.55, 28.5], [-3.28, 12.55, 28.49], [1.75, 10.0, 27.16], [1.79, 7.11, 27.11], [-6.28, 4.25, 26.82], [0.02, 1.94, 25.73], [-6.31, 14.39, 25.59], [-7.17, 6.2, 24.55], [0.75, 9.49, 24.33], [-6.98, 12.46, 24.15], [-3.48, 12.49, 22.5], [-5.49, 14.61, 22.66], [0.23, 1.45, 21.01], [-6.01, 7.17, 21.58], [-5.31, 4.37, 21.64]], "relaxed_positions_A": [[-4.16, 6.04, 7.32], [-5.83, 7.53, 7.74], [-5.82, 10.13, 8.4], [-4.16, 8.57, 8.88], [-5.82, 6.72, 9.9], [-4.16, 5.13, 10.45], [-4.16, 7.71, 11.11], [-5.82, 9.3, 11.71], [-4.16, 6.02, 12.62], [-5.82, 7.62, 13.21], [-5.82, 10.18, 13.89], [-4.16, 8.58, 14.48], [-5.81, 6.74, 15.41], [-4.15, 5.14, 16.03], [-4.13, 7.68, 16.67], [-5.78, 9.34, 17.26], [-4.15, 5.95, 18.27], [-5.56, 7.65, 18.78], [-5.87, 10.19, 19.39], [-4.07, 8.96, 20.1], [-4.16, 11.15, 7.32], [-5.83, 12.64, 7.74], [-9.15, 5.02, 8.4], [-4.16, 13.68, 8.88], [-5.82, 11.83, 9.9], [-4.16, 10.24, 10.45], [-4.16, 12.82, 11.11], [-5.82, 14.41, 11.71], [-4.16, 11.13, 12.62], [-5.82, 12.73, 13.21], [-9.15, 5.07, 13.89], [-4.16, 13.69, 14.48], [-5.82, 11.84, 15.43], [-4.11, 10.25, 16.03], [-4.16, 12.77, 16.69], [-5.78, 14.37, 17.31], [-4.07, 11.18, 18.4], [-5.87, 12.71, 18.86], [-8.8, 5.0, 19.5], [-4.07, 13.46, 20.17], [-0.83, 6.04, 7.32], [-2.5, 7.53, 7.74], [-2.5, 10.13, 8.4], [-0.83, 8.57, 8.88], [-2.5, 6.72, 9.9], [-0.83, 5.13, 10.45], [-0.83, 7.71, 11.11], [-2.5, 9.3, 11.71], [-0.83, 6.02, 12.62], [-2.5, 7.62, 13.21], [-2.5, 10.18, 13.89], [-0.83, 8.58, 14.48], [-2.5, 6.75, 15.4], [-0.82, 5.16, 15.98], [-0.85, 7.71, 16.65], [-2.48, 9.28, 17.33], [-0.79, 6.12, 18.21], [-2.59, 7.59, 18.84], [-2.22, 10.11, 19.52], [-0.87, 8.43, 20.23], [-0.83, 11.15, 7.32], [-2.5, 12.64, 7.74], [-5.82, 5.02, 8.4], [-4.16, 3.46, 8.88], [-2.5, 11.83, 9.9], [-0.83, 10.24, 10.45], [-4.16, 2.6, 11.11], [-5.82, 4.19, 11.71], [-0.83, 11.13, 12.62], [-2.5, 12.73, 13.21], [-5.82, 5.07, 13.89], [-4.16, 3.47, 14.48], [-2.5, 11.86, 15.4], [-0.85, 10.25, 15.98], [-4.15, 2.6, 16.63], [-5.85, 4.17, 17.25], [-0.83, 11.15, 18.13], [-2.41, 12.72, 18.74], [-6.01, 5.0, 19.45], [-4.13, 3.81, 19.73], [-7.49, 6.04, 7.32], [-9.15, 7.53, 7.74], [0.83, 5.02, 8.4], [-7.49, 8.57, 8.88], [-9.15, 6.72, 9.9], [-7.49, 5.13, 10.45], [-7.49, 7.71, 11.11], [0.83, 4.19, 11.71], [-7.49, 6.02, 12.62], [-9.15, 7.62, 13.21], [0.83, 5.07, 13.89], [-7.49, 8.58, 14.48], [-9.16, 6.75, 15.42], [-7.5, 5.16, 15.98], [-7.46, 7.74, 16.66], [0.78, 4.16, 17.27], [-7.41, 6.14, 18.18], [0.69, 2.42, 18.69], [0.66, 4.95, 19.51], [-7.49, 8.57, 19.43], [-7.49, 11.15, 7.32], [0.83, 7.53, 7.74], [0.83, 10.13, 8.4], [2.5, 8.57, 8.88], [0.83, 6.72, 9.9], [-7.49, 10.24, 10.45], [2.5, 7.71, 11.11], [0.83, 9.3, 11.71], [-7.49, 11.13, 12.62], [0.83, 7.62, 13.21], [0.83, 10.18, 13.89], [2.5, 8.58, 14.48], [0.84, 6.75, 15.41], [-7.51, 10.25, 16.03], [2.5, 7.68, 16.69], [0.81, 9.25, 17.25], [-7.58, 11.12, 18.27], [0.87, 7.62, 18.83], [0.63, 10.11, 19.45], [2.58, 9.0, 19.75], [-0.83, 0.94, 7.32], [-2.5, 2.42, 7.74], [-2.5, 5.02, 8.4], [-0.83, 3.46, 8.88], [-2.5, 1.61, 9.9], [2.5, 10.24, 10.45], [-0.83, 2.6, 11.11], [-2.5, 4.19, 11.71], [-0.83, 0.91, 12.62], [-2.5, 2.51, 13.21], [-2.5, 5.07, 13.89], [-0.83, 3.47, 14.48], [-2.5, 1.62, 15.4], [2.52, 10.23, 16.03], [-0.87, 2.55, 16.65], [-2.46, 4.21, 17.26], [-0.92, 0.85, 18.23], [-2.57, 2.5, 18.71], [-2.3, 5.07, 19.49], [-0.94, 3.34, 20.03], [-0.4, 9.01, 33.06], [1.77, 7.04, 32.76], [-5.99, 10.13, 32.91], [-2.21, 10.06, 31.66], [-4.3, 12.12, 31.46], [-4.4, 8.9, 31.2], [0.59, 9.58, 30.0], [-1.33, 11.79, 29.99], [-5.81, 11.95, 28.92], [-3.25, 9.68, 28.56], [-1.09, 7.47, 28.55], [-6.04, 10.03, 27.22], [-6.01, 7.13, 27.18], [-0.76, 9.38, 26.89], [-4.37, 12.17, 25.67], [-4.12, 9.28, 25.69], [-1.59, 11.43, 24.51], [-6.95, 9.52, 24.37], [-4.76, 7.32, 24.29], [-0.97, 7.57, 22.65], [-3.2, 9.5, 22.85], [-5.74, 10.46, 21.8], [-0.76, 11.76, 21.43], [1.66, 10.14, 21.74], [-8.17, 9.01, 33.06], [-5.99, 7.04, 32.76], [-3.77, 5.02, 32.91], [0.01, 4.95, 31.66], [-2.08, 7.01, 31.46], [-2.18, 3.8, 31.2], [-7.18, 9.58, 30.0], [0.89, 6.68, 29.99], [-3.59, 6.84, 28.92], [-1.03, 4.57, 28.56], [-8.85, 7.47, 28.55], [-3.82, 4.92, 27.22], [-3.79, 2.03, 27.18], [-8.53, 9.38, 26.89], [-2.14, 7.04, 25.72], [-2.0, 4.16, 25.62], [0.61, 6.25, 24.56], [-4.85, 4.34, 24.41], [-2.62, 2.23, 24.08], [-8.86, 7.48, 23.16], [-0.95, 4.5, 22.73], [-2.92, 6.65, 21.2], [1.72, 7.03, 21.53], [-8.08, 9.32, 21.63], [-5.95, 3.9, 33.06], [-0.45, 12.15, 32.76], [1.78, 10.13, 32.91], [-7.75, 4.95, 31.66], [0.14, 1.9, 31.46], [-6.62, 14.01, 31.2], [-4.96, 4.47, 30.0], [-6.88, 6.68, 29.99], [-1.37, 1.74, 28.92], [-8.79, 4.57, 28.56], [-3.31, 12.57, 28.55], [1.72, 10.03, 27.22], [1.76, 7.13, 27.18], [-6.31, 4.27, 26.89], [-0.02, 1.95, 25.78], [-6.38, 14.4, 25.64], [-7.15, 6.26, 24.59], [0.72, 9.48, 24.35], [-7.04, 12.45, 24.22], [-3.45, 12.53, 22.56], [-5.47, 14.63, 22.73], [0.21, 1.44, 21.04], [-6.01, 7.17, 21.62], [-5.3, 4.38, 21.7]], "largest_force_eV_per_A": 0.016}, "notes_on_the_results": {"warnings": ["The joined cell has rearranged, moving an atom of Ge in Y₃Ge₅ by 2.1 Å, and another search could end elsewhere."]}, "run_times": ["structure search with the learned potential PET-MAD and D3 (212 atoms): 461 s on 16 vCPUs (AMD EPYC).", "r²SCAN+rVV10 relaxation of a slab in our DFT code, 5 runs (72 to 212 atoms): 62 to 751 s each on 16 vCPUs (AMD EPYC, Intel Xeon).", "r²SCAN+rVV10 single point of a slab in our DFT code, 2 runs (212 atoms): 480 to 973 s each on 60 vCPUs (Intel Xeon).", "r²SCAN+rVV10 single point of a slab in our DFT code, 3 runs (72 to 140 atoms): 101 to 411 s each on 16 vCPUs (AMD EPYC)."]}